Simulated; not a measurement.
{"material": "amorphous Co₈₀P₁₂W₈", "nominal_atomic_percent": {"Co": 80, "P": 12, "W": 8}, "how_its_cells_were_made": "The learned potential PET-OMat-S 1.0 cooled 4 melts of about 100 atoms (starting temperature 1900 to 2200 K) at 21 to 25 K/ps, with its pressure corrected to DFT's, to 45% of their starting temperature, and then to 300 K in a few ps. VASP, in r²SCAN at one k-point, with collinear spin from a ferromagnetic start, then relaxed each glass's atoms and volume at 0 K. So fast a quench leaves more disorder than a real glass has, and the composition may really crystallise or unmix.", "cell": "Number 4 of 4. One cell's values scatter about the glass's.", "atoms_in_the_cell": {"Co": 80, "P": 12, "W": 8}, "structure": {"method": "A learned potential's quench, relaxed in r²SCAN by VASP.", "cubic_cell_side_angstrom": 10.395, "positions_angstrom": {"Co": [[1.61, 4.21, 3.38], [6.66, 0.42, 4.06], [8.42, 3.69, 8.51], [3.8, 0.0, 9.7], [0.03, 2.8, 7.44], [7.35, 8.12, 1.04], [8.48, 2.08, 3.11], [4.34, 2.38, 9.46], [3.56, 9.46, 1.5], [5.1, 4.13, 1.11], [8.84, 4.73, 6.34], [6.27, 2.66, 7.83], [8.81, 10.31, 10.32], [3.43, 5.51, 2.37], [5.52, 2.09, 5.52], [0.81, 6.55, 2.65], [2.17, 3.72, 8.8], [3.72, 7.98, 5.81], [1.53, 1.62, 3.29], [8.24, 9.29, 5.28], [8.05, 4.29, 4.1], [8.98, 2.69, 0.44], [8.41, 1.41, 8.48], [9.6, 8.12, 3.82], [8.93, 5.98, 8.35], [9.02, 7.88, 9.66], [0.34, 9.36, 5.98], [8.29, 5.26, 0.11], [5.2, 8.54, 10.26], [9.63, 7.26, 6.39], [4.24, 6.32, 0.08], [1.85, 3.7, 5.71], [10.22, 5.57, 4.58], [5.96, 8.78, 5.62], [3.43, 3.01, 2.59], [4.69, 9.11, 3.81], [7.93, 2.55, 6.05], [1.77, 7.37, 7.03], [3.04, 8.22, 9.23], [6.03, 5.45, 3.32], [3.68, 2.78, 7.01], [6.74, 2.98, 10.13], [2.55, 9.68, 7.38], [1.6, 1.32, 6.06], [8.44, 6.36, 2.55], [0.35, 1.82, 9.71], [10.18, 0.94, 1.66], [1.18, 9.55, 2.34], [4.93, 1.56, 1.16], [7.3, 1.29, 1.32], [6.25, 0.6, 9.58], [1.82, 5.25, 0.59], [5.08, 9.26, 7.84], [7.82, 6.58, 4.93], [2.51, 1.11, 1.03], [3.33, 5.24, 6.88], [5.91, 9.88, 1.84], [2.36, 5.93, 4.84], [10.06, 0.37, 4.12], [9.83, 8.36, 1.42], [4.2, 4.22, 4.72], [0.32, 0.38, 7.95], [2.71, 7.87, 3.29], [1.14, 2.97, 1.16], [7.4, 3.99, 1.83], [5.5, 6.2, 5.8], [4.19, 0.19, 5.84], [6.77, 5.13, 7.55], [8.75, 9.42, 7.69], [4.15, 0.81, 3.24], [6.63, 6.65, 9.49], [5.01, 7.52, 2.08], [6.81, 0.36, 6.77], [2.31, 1.4, 8.5], [4.8, 6.98, 7.95], [6.96, 8.2, 3.44], [0.84, 6.88, 9.36], [2.26, 7.57, 1.02], [8.39, 9.88, 2.59], [0.01, 4.37, 9.59]], "P": [[3.16, 3.52, 0.47], [2.71, 6.01, 8.85], [6.38, 5.98, 1.19], [0.3, 8.56, 8.14], [1.1, 7.65, 4.86], [9.26, 0.79, 6.27], [6.35, 4.18, 5.55], [4.37, 6.67, 4.07], [4.8, 1.01, 7.8], [10.13, 6.26, 0.71], [7.14, 9.01, 9.22], [3.31, 2.17, 4.75]], "W": [[0.67, 5.19, 7.17], [1.19, 9.74, 10.17], [4.85, 4.63, 8.77], [7.26, 7.55, 7.23], [9.85, 4.24, 2.29], [10.14, 2.93, 4.76], [2.25, 9.9, 4.51], [5.89, 2.8, 3.24]]}}, "density": {"method": "The volume that VASP's r²SCAN gave after the learned potential's quench.", "known_error": "Against 31 measured amorphous metals it was 3% high on average, and its root-mean-square error in a change was 9%.", "g_per_cm3": 9.69}}